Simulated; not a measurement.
{"material": "amorphous SiO₂/largely crystalline HfO₂ with an oxide layer of 75% Al and 25% Sc", "family": "dipole layers between amorphous silica and largely crystalline hafnia", "design": {"dopant": "Sc", "codopant": "Al", "share": 75}, "added_cations_1e14_per_cm2": {"Al": 5.44, "Sc": 1.81}, "method": "Learned potentials made this structure. NEP89 quenched the two films, and PET-MAD relaxed them, and then, with every mass set to 25 u, melted the middle of the stack at 5000 K, held it at 3200 K for 4.5 ps, cooled it to 1400 K in 9 ps and then to 100 K, and relaxed it. r²SCAN at 500 eV (PAW, Γ point, dipole correction) then relaxed it for up to 12 steps, towards 0.12 eV/Å. Atoms tagged 0 stayed where the potentials put them, and those tagged 2 moved as one body. The undoped stacks' and crystalline oxides' values were calculated beforehand in the DFT code, with the same PAW files. A threshold shift is the vacuum step of a blank, which is the same stack with a layer of HfO₂, less this stack's.", "check_against_measurements": "This method missed its check: for six elements, differences between mean shifts were 0.32 V off, where 0.25 was allowed and predicting no change gives 0.44. That supports a large change's direction, and not its size. The other quantities are unchecked. Measured with Al alone, in other stacks: +40 mV for each 10¹⁴/cm² (Suarez-Segovia et al., IEEE Electron Device Letters), and +0.12 V for 0.56 nm of its oxide (Zheng et al., IEEE Transactions on Electron Devices, 2022). Measured with Sc alone, in other stacks: −0.05 V for a whole film of its oxide, with fixed charge taken out (Adachi et al., ECS Transactions 11(4), 157, 2007).", "limits": "There is no silicon channel, gate metal or fixed charge, and the layer was put at the interface by hand. The potentials have no explicit long-range electrostatics. PET-MAD's energies favour large dipoles more than r²SCAN's do, so it probably exaggerates differences between layers. The slab's free faces can set its gap. The melt's height is fixed by an assumed volume for each oxide, which the added thickness mostly repeats.", "note": "This is one small glass. Its step scatters from glass to glass by 0.6 to 1.2 V, depending on the layer, so only the mean of many is a prediction. A state's shares are as the DFT code divides it among the atoms, and another division would give other shares.", "zero_of_the_shifts": "The blank only adds HfO₂ to HfO₂, which should shift nothing, yet its vacuum step lies 0.26 ± 0.05 V from that of the stack with no layer, for an unknown cause. So the zero of these shifts is unsure by about that much, and those from the blank were mostly more negative than the measured ones.", "threshold_shift_of_all_cells_V": {"mean": 0.098, "standard_error": 0.076, "cells": 128, "mean_from_the_stack_with_no_layer": 0.363}, "r2SCAN": {"vacuum_step_hafnia_less_silica_eV": -1.969, "slab_gap_eV": 4.125, "highest_filled_state_shares": {"O": 0.94, "Si": 0.01, "Hf": 0.05, "Al": 0.0, "Sc": 0.0}, "lowest_empty_state_shares": {"O": 0.4, "Si": 0.0, "Hf": 0.6, "Al": 0.0, "Sc": 0.0}, "threshold_shift_V": 0.288, "largest_force_left_eV_per_angstrom": 0.108, "dopants": {"Al": {"effective_coordination_number": 3.92, "oxygen_bond_angstrom": 1.761, "share_of_its_oxygens_on_Si": 0.59, "share_of_its_oxygens_on_Hf": 0.41}, "Sc": {"effective_coordination_number": 4.41, "oxygen_bond_angstrom": 2.049, "share_of_its_oxygens_on_Si": 0.56, "share_of_its_oxygens_on_Hf": 0.56}}, "Si_O_Si_bridges": 41, "oxygens_on_one_Si": 15, "O_O_bonds": 0}, "structure_from_the_learned_potentials": {"cell_angstrom": [10.5, 10.5, 28.0], "elements": "O O Si O O Si O Si Si O O O Si O O O O O O O O O O Si O O O O O Si Si O Si Si O O O O Si O O O O Si Si O Si Si Si O O Si Si O Si O O O Si O O O Si O Si O O Si O O O Si O O Hf O O O Hf O Hf O O O O O O Hf O O Hf O O O O O Hf O Hf O Hf O Hf O Hf Hf O Hf Hf Hf O Hf O O Hf O O Hf O Hf O Hf O O O O O O O O Hf Hf O Hf O O O O Hf O Hf O O O Al O O Al O O Al Al Al O Sc Sc O Al O O O O O O", "tags": "10111001000001111011110001100110010111100010001010000010110100100001101012122121121112211211112112221122221222212121212211221221111211122221121211111111111111111111", "positions_angstrom": [[6.752, 7.242, 11.073], [4.267, 9.809, 8.641], [8.434, 10.275, 15.597], [0.107, 6.011, 17.377], [9.559, 5.168, 13.312], [1.011, 0.326, 6.594], [6.202, 9.382, 6.721], [7.487, 0.006, 11.868], [4.406, 6.244, 7.062], [1.91, 1.123, 5.492], [3.037, 5.492, 7.453], [6.726, 3.792, 5.033], [10.164, 8.204, 6.481], [1.07, 6.395, 9.84], [8.593, 0.675, 12.777], [9.86, 0.169, 14.968], [8.579, 3.334, 11.507], [7.624, 4.59, 7.451], [2.353, 9.115, 10.447], [6.356, 9.563, 12.737], [0.293, 2.845, 17.082], [0.776, 10.459, 12.344], [8.337, 10.475, 7.711], [10.288, 6.881, 9.022], [7.386, 8.302, 8.76], [2.067, 4.052, 9.233], [8.212, 9.441, 10.897], [5.408, 3.419, 7.315], [9.9, 5.67, 8.017], [2.174, 10.357, 11.557], [3.157, 1.127, 14.01], [10.489, 1.35, 7.299], [3.357, 1.663, 6.019], [1.95, 5.173, 10.396], [8.288, 2.269, 6.379], [1.373, 4.287, 11.639], [3.236, 5.994, 10.99], [4.694, 7.012, 13.006], [7.865, 8.003, 10.248], [9.252, 4.658, 5.529], [2.946, 2.609, 7.3], [0.332, 9.541, 5.868], [2.559, 0.916, 10.298], [2.288, 4.052, 7.628], [7.985, 3.82, 6.061], [8.599, 2.178, 9.015], [7.691, 2.604, 10.327], [4.647, 9.438, 7.1], [2.768, 10.167, 9.212], [0.233, 6.815, 5.846], [1.908, 10.267, 7.818], [6.268, 4.406, 8.304], [8.918, 1.454, 7.618], [4.84, 5.424, 5.697], [1.801, 3.718, 13.115], [10.433, 8.205, 8.095], [3.259, 0.01, 12.816], [6.598, 3.698, 9.73], [7.622, 9.087, 7.374], [9.193, 7.098, 10.168], [4.16, 0.255, 6.247], [5.475, 5.844, 8.271], [9.287, 3.616, 12.963], [4.175, 7.852, 6.853], [10.364, 5.351, 6.484], [8.543, 8.26, 6.322], [1.026, 4.237, 6.627], [3.211, 6.627, 12.493], [2.815, 5.236, 13.375], [4.233, 2.712, 5.103], [6.927, 1.281, 10.95], [5.255, 3.833, 5.718], [3.239, 9.41, 17.698], [6.654, 0.843, 22.907], [6.923, 2.599, 18.807], [6.657, 4.343, 22.917], [1.402, 0.841, 22.907], [8.186, 7.711, 18.577], [2.698, 9.584, 22.538], [5.738, 9.803, 17.2], [6.949, 6.17, 18.946], [9.424, 2.591, 21.148], [5.49, 0.796, 19.258], [8.611, 9.76, 17.171], [2.144, 7.078, 15.607], [9.095, 7.843, 22.959], [6.702, 6.09, 20.955], [4.226, 4.328, 17.729], [5.604, 7.878, 19.213], [6.699, 9.593, 20.95], [1.468, 5.953, 18.89], [0.316, 0.821, 19.276], [5.796, 5.955, 17.323], [3.237, 6.468, 18.14], [6.703, 2.6, 20.953], [9.944, 7.553, 15.075], [9.371, 4.321, 17.387], [1.45, 6.087, 20.955], [2.701, 2.587, 22.541], [6.654, 7.844, 22.908], [4.49, 7.892, 17.431], [8.269, 5.639, 16.056], [7.95, 9.59, 22.533], [4.17, 9.586, 21.148], [0.036, 0.841, 21.433], [7.951, 2.589, 22.537], [0.721, 9.164, 16.988], [7.951, 6.09, 22.54], [2.699, 6.085, 22.542], [0.036, 7.84, 21.434], [3.844, 7.837, 22.965], [4.255, 0.844, 17.562], [3.849, 4.336, 22.967], [7.989, 0.974, 19.059], [5.285, 7.838, 21.437], [0.541, 7.858, 19.237], [4.173, 6.088, 21.154], [7.12, 9.767, 18.746], [1.402, 7.837, 22.91], [0.039, 4.34, 21.438], [5.54, 4.398, 19.342], [1.488, 9.744, 18.773], [9.095, 0.838, 22.958], [9.422, 9.591, 21.142], [8.095, 4.497, 18.925], [3.843, 0.832, 22.961], [1.453, 2.597, 20.954], [1.749, 1.103, 14.869], [0.19, 4.265, 19.273], [2.784, 0.947, 18.955], [6.006, 5.787, 15.267], [5.29, 4.34, 21.441], [6.198, 3.91, 14.952], [1.469, 2.527, 18.821], [2.685, 4.201, 19.0], [4.175, 2.59, 21.154], [1.449, 9.588, 20.951], [9.098, 4.338, 22.961], [5.284, 0.838, 21.435], [4.016, 5.055, 15.851], [9.743, 7.909, 17.139], [1.406, 4.34, 22.916], [7.201, 0.883, 15.43], [9.423, 6.09, 21.151], [10.202, 0.895, 13.374], [4.302, 0.74, 15.133], [2.855, 2.564, 17.026], [8.842, 6.301, 14.438], [1.482, 4.018, 14.851], [7.196, 6.678, 13.83], [1.511, 2.539, 15.852], [7.332, 2.659, 15.351], [6.268, 7.68, 12.635], [5.356, 2.612, 17.473], [1.244, 8.406, 14.619], [5.85, 9.715, 14.941], [8.612, 2.938, 14.241], [2.535, 5.498, 15.094], [3.002, 2.589, 13.243], [0.256, 2.707, 13.065], [7.662, 8.988, 15.008], [2.095, 7.708, 12.945], [5.131, 7.834, 15.553], [7.963, 2.923, 16.995]]}, "structure_after_r2SCAN": {"cell_angstrom": [10.5, 10.5, 28.0], "elements": "O O Si O O Si O Si Si O O O Si O O O O O O O O O O Si O O O O O Si Si O Si Si O O O O Si O O O O Si Si O Si Si Si O O Si Si O Si O O O Si O O O Si O Si O O Si O O O Si O O Hf O O O Hf O Hf O O O O O O Hf O O Hf O O O O O Hf O Hf O Hf O Hf O Hf Hf O Hf Hf Hf O Hf O O Hf O O Hf O Hf O Hf O O O O O O O O Hf Hf O Hf O O O O Hf O Hf O O O Al O O Al O O Al Al Al O Sc Sc O Al O O O O O O", "tags": "10111001000001111011110001100110010111100010001010000010110100100001101012122121121112211211112112221122221222212121212211221221111211122221121211111111111111111111", "positions_angstrom": [[6.697, 7.315, 11.015], [4.267, 9.809, 8.641], [8.518, 10.7, 15.679], [0.072, 6.391, 17.186], [9.565, 5.27, 13.09], [1.011, 0.326, 6.594], [6.202, 9.382, 6.721], [7.571, 0.045, 11.835], [4.406, 6.244, 7.062], [1.91, 1.123, 5.492], [3.037, 5.492, 7.453], [6.726, 3.792, 5.033], [10.164, 8.204, 6.481], [1.127, 6.467, 9.78], [8.696, 0.687, 12.73], [9.894, 0.676, 15.027], [8.607, 3.381, 11.385], [7.624, 4.59, 7.451], [2.373, 9.126, 10.424], [6.434, 9.646, 12.743], [0.249, 3.126, 16.907], [0.85, 10.411, 12.44], [8.337, 10.475, 7.711], [10.288, 6.881, 9.022], [7.386, 8.302, 8.76], [2.08, 4.053, 9.226], [8.265, 9.438, 10.892], [5.408, 3.419, 7.315], [9.9, 5.67, 8.017], [2.206, 10.355, 11.541], [3.212, 1.282, 13.889], [10.489, 1.35, 7.299], [3.357, 1.663, 6.019], [1.99, 5.234, 10.319], [8.288, 2.269, 6.379], [1.33, 4.412, 11.551], [3.323, 6.011, 10.88], [4.781, 6.91, 12.994], [7.881, 8.012, 10.232], [9.252, 4.658, 5.529], [2.946, 2.609, 7.3], [0.332, 9.541, 5.868], [2.519, 0.931, 10.278], [2.288, 4.052, 7.628], [7.985, 3.82, 6.061], [8.599, 2.178, 9.015], [7.681, 2.619, 10.286], [4.647, 9.438, 7.1], [2.768, 10.185, 9.197], [0.233, 6.815, 5.846], [1.908, 10.267, 7.818], [6.268, 4.406, 8.304], [8.918, 1.454, 7.618], [4.84, 5.424, 5.697], [1.794, 3.829, 12.993], [10.433, 8.205, 8.095], [3.333, 0.123, 12.736], [6.564, 3.688, 9.725], [7.622, 9.087, 7.374], [9.193, 7.081, 10.178], [4.16, 0.255, 6.247], [5.475, 5.844, 8.271], [9.303, 3.709, 12.814], [4.175, 7.852, 6.853], [10.364, 5.351, 6.484], [8.543, 8.26, 6.322], [1.026, 4.237, 6.627], [3.278, 6.668, 12.368], [2.772, 5.345, 13.244], [4.233, 2.712, 5.103], [6.956, 1.297, 10.947], [5.255, 3.833, 5.718], [3.126, 9.669, 17.448], [6.59, 1.161, 22.693], [6.87, 2.952, 18.603], [6.593, 4.661, 22.703], [1.338, 1.159, 22.694], [8.058, 7.974, 18.226], [2.634, 9.902, 22.325], [5.704, 10.06, 17.042], [6.835, 6.471, 18.7], [9.36, 2.909, 20.934], [5.403, 1.079, 19.06], [8.693, 10.224, 17.241], [2.16, 7.274, 15.407], [9.031, 8.161, 22.746], [6.638, 6.408, 20.741], [4.155, 4.597, 17.527], [5.505, 8.155, 19.011], [6.635, 9.911, 20.736], [1.419, 6.307, 18.67], [0.231, 1.115, 19.055], [5.73, 6.232, 17.021], [3.215, 6.738, 17.92], [6.639, 2.918, 20.739], [9.999, 7.721, 14.595], [9.382, 4.658, 17.256], [1.386, 6.405, 20.741], [2.637, 2.905, 22.327], [6.59, 8.162, 22.695], [4.423, 8.187, 17.217], [8.456, 5.983, 15.899], [7.886, 9.908, 22.32], [4.106, 9.904, 20.934], [-0.028, 1.159, 21.22], [7.887, 2.907, 22.324], [0.567, 9.252, 16.691], [7.887, 6.408, 22.326], [2.635, 6.403, 22.329], [-0.028, 8.158, 21.22], [3.78, 8.155, 22.752], [4.187, 1.109, 17.39], [3.785, 4.653, 22.753], [7.88, 1.336, 18.956], [5.221, 8.155, 21.224], [0.575, 8.17, 19.128], [4.109, 6.406, 20.941], [7.076, 10.099, 18.605], [1.338, 8.155, 22.696], [-0.025, 4.658, 21.224], [5.466, 4.715, 19.122], [1.311, 9.988, 18.471], [9.031, 1.156, 22.745], [9.358, 9.909, 20.928], [8.026, 4.837, 18.737], [3.779, 1.15, 22.747], [1.389, 2.915, 20.74], [1.807, 1.25, 14.742], [0.134, 4.601, 19.063], [2.688, 1.188, 18.736], [5.756, 6.037, 14.938], [5.226, 4.658, 21.228], [6.221, 4.204, 14.769], [1.42, 2.796, 18.626], [2.61, 4.49, 18.765], [4.111, 2.908, 20.94], [1.385, 9.906, 20.738], [9.034, 4.656, 22.747], [5.22, 1.156, 21.222], [3.903, 5.216, 15.628], [9.431, 8.139, 16.611], [1.342, 4.658, 22.702], [7.209, 1.154, 15.355], [9.359, 6.408, 20.937], [10.279, 1.02, 13.334], [4.377, 0.946, 14.994], [2.799, 2.79, 16.828], [8.868, 6.42, 14.189], [1.399, 4.158, 14.675], [7.225, 6.921, 13.745], [1.432, 2.688, 15.69], [7.316, 2.943, 15.217], [6.264, 7.812, 12.563], [5.307, 2.891, 17.265], [1.284, 8.582, 14.362], [5.973, 9.953, 14.895], [8.578, 3.099, 14.08], [2.4, 5.668, 14.934], [3.018, 2.726, 13.104], [0.264, 2.783, 12.932], [7.923, 9.234, 15.208], [2.278, 7.859, 12.748], [5.115, 8.171, 15.33], [7.954, 3.252, 16.832]]}, "run_times": ["melt and quench of 2 cells with the learned potential PET-MAD, 64 runs (164 atoms): 2,439 to 7,395 s each on 4 vCPUs (AMD EPYC, Intel Xeon).", "r²SCAN relaxation, 128 runs (164 atoms): 96 to 941 s each on 16 vCPUs (AMD EPYC, Intel Xeon).", "HSE06 single point, 4 runs (164 atoms): 360 to 808 s each on 16 vCPUs (AMD EPYC, Intel Xeon)."]}